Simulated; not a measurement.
{"formula": "CaFe2O4", "space_group": "Cmcm", "property": "Bader charges", "method": {"name": "r²SCAN+U (U = 2.5 eV on Fe), with Bader's analysis of the density", "program": "our DFT code", "known_error": "In our tests on over 100 crystals, our DFT code's and VASP's mean charges of an element differed by 0.01 e in the median, and by about 0.3 e at most, in perchlorates, where our DFT code's match a calculation with all the electrons."}, "notes": ["Sites are numbered by element in the order of the structure's list, and are given only where an element's atoms differ by 0.05 e or more.", "A Bader charge is not an oxidation state: in a salt it's usually smaller, and in an alloy it also counts how the atoms share the space.", "Our own script averages the atoms' charges, and gives any maximum of the density on a bond between two like atoms of a non-metal or metalloid to those atoms.", "The remaining notes are on the crystal's structure and ground state.", "In our tests on oxides, the gap in r²SCAN with a U missed measured ones by 0.5 eV on average, and was about as often too wide as too narrow.", "r²SCAN+U can choose the wrong magnetic order, or give one to a crystal that really has none."], "caution": "The crystal's structure or ground state is in some doubt; see the notes after the results.", "structure": {"cell": {"a": 3.035, "b": 9.882, "c": 10.001}, "sites": [["Ca", "4c", 0, 0.1116, 0.25], ["Fe", "8f", 0, 0.3653, 0.0719], ["O", "4a", 0, 0, 0], ["O", "4c", 0, 0.439, 0.25], ["O", "8f", 0, 0.2678, 0.6075]], "relaxed_in": "r²SCAN+U (U = 2.5 eV on Fe)", "starting_structure": "a calculated one from the Materials Project"}, "values": {"mean_charges_e": {"Ca": 1.57, "Fe": 1.88, "O": -1.33}, "charges_of_unlike_sites_e": {"O1": -1.37, "O2": -1.31, "O3": -1.33}, "mean_basin_volumes_Å3": {"Ca": 10.7, "Fe": 7.7, "O": 12.2}}, "ground_state": {"method": "r²SCAN+U", "program": "our DFT code", "energy_above_hull_meV_per_atom": 21, "magnetic_order": "antiferromagnetic"}, "notes_on_the_results": {"notes": ["The remaining notes are on the crystal's structure and ground state.", "The crystal lies 21 meV per atom above another structure of this formula, one from the Materials Project in space group Pnma.", "In its magnetic order, a distortion shifts atoms by up to 0.02 Å, which is averaged out in the structure that is given."]}, "run_times": {"this_property": ["Our DFT code, r²SCAN+U single point with Bader charges (28 atoms, 126 k-points, spin-polarised): 54 s on 16 vCPUs (AMD EPYC)."]}}